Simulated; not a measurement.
{"formula": "CaSnTeO6", "space_group": "P-31c", "property": "dielectric response", "method": {"name": "r²SCAN perturbation theory, at 0 K", "program": "dft", "known_error": "In our tests against measurements, in r²SCAN, electronic permittivities of main-group and closed-shell compounds were typically 4% too high (65 crystals), and static ones under 20 were 4% off (85, mostly measured at room temperature)."}, "notes": ["The indices and the reflectance, at normal incidence, hold well below the gap and above the vibrations, and the polarisability is by Clausius and Mossotti's relation. A single permittivity is a mean over directions, and the single index and the reflectance follow from the mean electronic permittivity. The principal indices are listed lowest first, and the birefringence is their spread.", "Tensors have x along a and y in the plane of a and b, and a Born tensor is that of the atom at its site's listed position, with a row for each direction of the field.", "The listed frequencies are harmonic, at Γ and transverse, with each degenerate set given once. Stability away from Γ wasn't calculated.", "The values leave out spin–orbit coupling.", "The remaining notes are on the crystal's structure and ground state.", "The gap in r²SCAN is typically 20 to 30% too narrow, by our tests."], "structure": {"cell": {"a": 5.285, "c": 9.99}, "sites": [["Ca", "2b", 0, 0, 0], ["Sn", "2c", "1/3", "2/3", 0.25], ["Te", "2d", "2/3", "1/3", 0.25], ["O", "12i", 0.0191, 0.3767, 0.6413]], "relaxed_in": "r²SCAN", "starting_structure": "a calculated one from the Alexandria database"}, "values": {"static_permittivity": 8.99, "electronic_permittivity": 3.35, "ionic_permittivity": 5.64, "refractive_index": 1.83, "principal_refractive_indices": [1.714, 1.887, 1.887], "birefringence": 0.173, "reflectance_below_the_gap": 0.086, "electronic_polarisability_Å3_per_formula_unit": 12.7, "static_permittivity_tensor": [[9.81, 0, 0], [0, 9.81, 0], [0, 0, 7.36]], "electronic_permittivity_tensor": [[3.56, 0, 0], [0, 3.56, 0], [0, 0, 2.94]], "born_charges_e": [{"site": "Ca", "mean": 2.64, "tensor": [[2.47, -0.1, 0], [0.1, 2.47, 0], [0, 0, 2.96]]}, {"site": "Sn", "mean": 3.79, "tensor": [[4.44, 0, 0], [0, 4.44, 0], [0, 0, 2.5]]}, {"site": "Te", "mean": 4.73, "tensor": [[5.36, 0, 0], [0, 5.36, 0], [0, 0, 3.48]]}, {"site": "O", "mean": -1.86, "tensor": [[-2.15, -0.4, 0.05], [-0.37, -1.94, -0.39], [0.13, -0.45, -1.49]]}], "infrared_active_frequencies_cm-1": [138, 176, 191, 194, 204, 288, 290, 331, 468, 531, 540, 576, 621, 661], "permittivity_that_each_adds": [0.12, 0.05, 0.86, 1.12, 0.03, 0.08, 1.07, 0.38, 0.28, 1.17, 0.26, 0.0, 0.15, 0.07], "other_optical_frequencies_cm-1": [70, 99, 134, 229, 263, 288, 298, 319, 339, 339, 474, 539, 569, 580, 619, 624, 663, 687, 690, 701], "highest_polar_longitudinal_frequency_cm-1": 719}, "ground_state": {"method": "r²SCAN", "program": "dft", "energy_above_hull_meV_per_atom": 0, "magnetic_order": "none"}, "notes_on_the_results": {"notes": ["Of the 5.64 that the ions add to the mean permittivity, 1.17 comes from the vibration at 531 cm⁻¹ (kinetic energy 88% O), 1.12 from that at 194 cm⁻¹ (87% Ca) and 1.07 from that at 290 cm⁻¹ (47% O and 44% Sn). The lowest vibration that adds 0.1 or more is at 138 cm⁻¹ (51% Sn, 36% Te and 12% O), and adds 0.12. The polar vibrations' mean frequency, weighted by what each adds and taken over inverse squares, is 256 cm⁻¹.", "The lowest optical vibration's kinetic energy is 37% Te, 37% Sn and 26% O, and the highest one's 80% O and 16% Te.", "The structure's symmetry forbids piezoelectricity."]}, "run_times": {"this_property": ["r²SCAN DFPT Γ-point phonons, permittivity and Born charges with their ground state (18 atoms, 48 k-points, further k-points of its own for the field's response): 24 s on 16 vCPUs (AMD EPYC)."]}}